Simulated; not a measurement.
{"formula": "Ru9Al3B8", "space_group": "P-62m", "property": "orbital make-up of the electronic states", "method": {"name": "r²SCAN, with Löwdin's projections of the states", "program": "our DFT code", "known_error": "In our tests on 61 crystals, our DFT code and VASP agreed within 0.05 eV on a centre and 1 point on a share nine times in ten, but another choice of orbitals often changes a share by 10 to 60% of itself, and typically moves a centre by 0.1 eV, or by 0.3 for an early metal's d and 0.7 for a metal's p."}, "notes": ["Our DFT code projects the states on free atoms' orbitals, made orthogonal by Löwdin's method, and our own script averages over energy, so counts and shares are approximate.", "A shell's centre is the mean energy of the middle 80% of its filled states, over all its element's atoms, and its marks are the means around their 10% and 90% points. Its count includes its share of the bonds, so a formally empty shell has one too.", "Energies are from the Fermi level, and states are counted down to −12 eV, or −17 for Al 3p and B 2p. A shell may have gaps between its marks, so its centre is a mean and needn't be a level. Weight in a distant band can pull a mark far out, and the centre too.", "Densities of states are of both spins, and are converged to about 5%, except beside narrow peaks and in dips. Those at the Fermi level are averaged over about 0.1 eV, so beside a steep edge they take in its tail.", "The rest of the states lies in shells that aren't named, such as most elements' outer s, or in no orbital, as between the atoms. Most metals' empty p shells aren't projected on, so their neighbours' counts and shares take in part of that weight."], "values": {"filled_shells": {"Ru 4d": {"electrons_per_atom": 7.2, "centre_eV": -3.38, "lower_mark_eV": -6.8, "upper_mark_eV": -0.8}, "Al 3p": {"electrons_per_atom": 1.9, "centre_eV": -4.68, "lower_mark_eV": -8.9, "upper_mark_eV": -1.8}, "B 2p": {"electrons_per_atom": 2.4, "centre_eV": -5.7, "lower_mark_eV": -9.8, "upper_mark_eV": -2.4}}, "states_at_the_fermi_level_per_eV_per_atom": 0.3, "mean_states_per_eV_per_atom_in_ranges_from_the_fermi_level": {"−1.5 to 0 eV": 0.47, "−0.3 to 0 eV": 0.34, "0 to 0.3 eV": 0.28, "0 to 1.5 eV": 0.38}, "shares_at_the_fermi_level_percent": {"Ru 4d": 85, "B 2p": 9, "Al 3p": 2, "the rest": 3}, "states_at_the_fermi_level_per_eV_per_atom_of_its_element": {"Ru 4d": 0.57, "Al 3p": 0.05, "B 2p": 0.069}}, "structure": {"cell": {"a": 9.117, "c": 2.919}, "sites": [["Ru", "3f", 0.1846, 0, 0], ["Ru", "6k", 0.1896, 0.7236, 0.5], ["Al", "3f", 0.4528, 0, 0], ["B", "2c", "1/3", "2/3", 0], ["B", "3f", 0.7174, 0, 0], ["B", "3g", 0.8278, 0, 0.5]], "relaxed_in": "r²SCAN", "starting_structure": "a calculated one from the Open Quantum Materials Database"}, "ground_state": {"method": "r²SCAN", "program": "our DFT code", "energy_above_hull_meV_per_atom": 30, "magnetic_order": "none"}, "notes_on_the_results": {"notes": ["Within 1.5 eV of the Fermi level the density of states, per eV and atom and averaged over about 0.1 eV, is highest (0.64) at +1.05 eV. It stays above half of that from +0.48 to +1.38 eV. Within 1.5 eV of the Fermi level it is lowest (0.23) at +0.30 eV."]}, "run_times": {"this_property": ["Our DFT code, r²SCAN single point with density of states (20 atoms, 300 k-points, 1,782-point k-mesh for the density of states): 45 s on 16 vCPUs (AMD EPYC)."]}}